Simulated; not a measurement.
{"formula": "Sr2MgAu4Al3", "space_group": "P-4m2", "property": "phonon-limited electrical resistivity", "method": {"name": "Harmonic phonons and their coupling to the electrons by linear response in PBEsol, with spin–orbit coupling, and then the Boltzmann equation, whose result our own script scales to the converged plasma energy", "program": "dft", "known_error": "In our tests on 16 heavy metals it gave 0.6 to 1.3 times the measured resistivities, and typically 0.85 times."}, "notes": ["The mesh of phonons stands for a supercell 13 Å wide. The electrons' smearing of 0.4 eV, with which the phonons were calculated, can hide a weak charge-density wave. For the sums over the Fermi surface, the phonons and their coupling were interpolated onto a much denser mesh.", "The resistivity that is given without an axis is the inverse of the conductivity's mean over directions, the mean free path is a mean too, and the plasma energy a root mean square.", "In our tests on 19 superconductors, which were without spin–orbit coupling, λ in PBEsol missed the value inferred from experiment by a factor of 1.4 on average.", "It's in PBEsol since we don't run r²SCAN's linear response with spin–orbit coupling."], "caution": "Some of these results are doubtful; see the notes after them.", "values": {"resistivity_300K_microohm_cm": 42, "resistivity_by_axis_300K_microohm_cm": {"a": 33, "c": 81}, "resistivity_rise_300K_percent_per_K": 0.35, "resistivity_77K_microohm_cm": 8.7, "resistivity_of_8nm_wire_along_best_of_three_axes_300K_microohm_cm": 45, "current_weighted_mean_free_path_300K_nm": 3.9, "drude_lifetime_300K_fs": 6.4, "electronic_thermal_conductivity_by_wiedemann_franz_300K_W_per_m_K": 18, "plasma_energy_eV": 4.3, "plasma_energy_by_axis_eV": {"a": 4.8, "c": 3.0}, "root_mean_square_fermi_speed_1e6_m_per_s": 0.53, "states_of_both_spins_at_fermi_level_per_eV_per_atom": 0.54, "electron_phonon_coupling_lambda": 0.6, "transport_electron_phonon_coupling": 0.65, "phonon_energy_below_which_half_of_the_transport_coupling_lies_meV": 6.4, "phonon_energy_below_which_half_of_the_resistivity_at_77K_lies_meV": 5.0}, "structure": {"cell": {"a": 4.567, "c": 10.482}, "sites": [["Sr", "2g", 0, 0.5, 0.2577], ["Mg", "1a", 0, 0, 0], ["Au", "1c", 0.5, 0.5, 0.5], ["Au", "1d", 0, 0, 0.5], ["Au", "2g", 0, 0.5, 0.8645], ["Al", "1b", 0.5, 0.5, 0], ["Al", "2g", 0, 0.5, 0.6205]], "relaxed_in": "r²SCAN", "starting_structure": "a calculated one from the Alexandria database"}, "ground_state": {"method": "r²SCAN", "program": "dft", "energy_above_hull_meV_per_atom": 12, "magnetic_order": "none"}, "notes_on_the_results": {"notes": ["The values aren't for the structure given, but for the one to which it relaxes again in PBEsol without spin–orbit coupling, where its volume is 1.9% smaller.", "In μΩ cm, the resistivity is 1207 times the transport coupling, λ_tr, over the square of the plasma energy in eV, times 0.98 for how fully 300 K excites the phonons, and times 0.98 for the rest: the current favours the states that scatter least, and the bands change within kT of the Fermi level. The rise with temperature and the value at 77 K are by Ziman's formula, which at 77 K lay 10 to 80% above the full Boltzmann equation in our tests.", "The wire is a square one along a, the best of three directions at right angles, whose walls scatter every electron diffusely. Wires in other directions may differ: in our two tests on cubic metals, they gave up to 7% more in NiAl, and about twice as much in ReO₃.", "The mean free path isn't scaled to the converged plasma energy, and its convergence with the mesh for the Fermi surface wasn't checked. With an eighth of the points on the mesh for the Fermi surface, the resistivity comes out within 1%, and the wire's differs by under 1%. The full mesh's density of states is within 3% of the converged one. The phonons' own mesh wasn't refined. At q = (0, 0, 0.5), q = (0.5, 0, 0.5) and q = (0.5, 0.5, 0.5) in the reciprocal axes of the cell that is given, where a distortion would double the primitive cell, the phonons are merely interpolated, so an instability there could be missed."]}, "run_times": {"this_property": ["PBEsol single point, 2 runs (10 atoms): 9 s (75 k-points) and 28 s (432 k-points) on 4 vCPUs (Intel Xeon).", "PBEsol relaxation (10 atoms, 192 k-points, 5 steps): 24 s on 4 vCPUs (Intel Xeon).", "PBEsol+SOC DFPT electron–phonon coupling with its ground state, Boltzmann resistivity and Eliashberg equations (10 atoms, 216 k-points, 8-point q-mesh, 4,096-point fine k- and q-mesh): 2.4 h on 60 vCPUs (Intel Xeon).", "Together these used 146 vCPU-hours."]}}